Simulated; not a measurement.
{"formula": "NaCaOF", "space_group": "P4/mmm", "property": "effective masses", "method": {"name": "r²SCAN without spin–orbit coupling or phonons, as the bare bands' conductivity masses, averaged over each edge's carriers at 300 K", "program": "The DFT code and BoltzTraP2 26.3.1", "known_error": "In our tests against HSE06 with spin–orbit coupling, r²SCAN's mean masses were 8% off for the electrons of 12 semiconductors and 13% off for the holes of nine, which were mostly too light."}, "notes": ["A carrier's mass is the harmonic mean over directions.", "The distance to the next band is the least at one k-point, among the states within 0.1 eV of the edge.", "Values are capped at 50 mₑ. A heavier mass is only rough, and the interpolation's noise can make it far too light.", "The remaining notes are on the crystal's structure and ground state.", "The gap in r²SCAN is typically 20 to 30% too narrow, by our tests."], "structure": {"cell": {"a": 3.321, "c": 4.766}, "sites": [["Na", "1a", 0, 0, 0], ["Ca", "1d", 0.5, 0.5, 0.5], ["O", "1b", 0, 0, 0.5], ["F", "1c", 0.5, 0.5, 0]], "relaxed_in": "r²SCAN", "starting_structure": "a calculated one from the Alexandria database"}, "values": {"electron_mass_mₑ": 0.49, "electron_masses_by_direction_mₑ": {"in the ab plane": 0.55, "along c": 0.4}, "electron_density_of_states_mass_mₑ": 0.49, "effective_density_of_conduction_states_at_300_K_per_cm3": 8.6e+18, "conduction_bottom_at": "Γ", "distance_to_the_next_conduction_band_eV": 0.74, "hole_mass_mₑ": 1.3, "hole_masses_by_direction_mₑ": {"in the ab plane": 0.9, "along c": "over 50"}, "hole_density_of_states_mass_mₑ": 5.0, "effective_density_of_valence_states_at_300_K_per_cm3": 2.8e+20, "valence_top_at": "Γ", "distance_to_the_next_valence_band_eV": 0.0}, "ground_state": {"method": "r²SCAN", "program": "dft", "energy_above_hull_meV_per_atom": 57, "magnetic_order": "none"}, "notes_on_the_results": {"notes": ["Holes, whose edge lies at Γ: 0.90 mₑ in the ab plane and 160 along c, with a harmonic mean of 1.34. Their density-of-states mass, with all bands and valleys, is 5.02 mₑ. Two bands meet at the edge, to within 5 meV."]}, "run_times": {"this_property": ["r²SCAN single point with band energies, 7 runs (4 atoms, 245 k-points): from 4 s (bands at 1 k-point) to 13 s (bands at 320 k-points) on 4 vCPUs (Intel Xeon), summing to 54 s.", "BoltzTraP2, band interpolation and Boltzmann transport (4 atoms, 3 bands, 558 irreducible k-points): 60 s on 4 vCPUs (Intel Xeon).", "Together these used 7.6 vCPU-minutes."]}}